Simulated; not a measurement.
{"formula": "MgNiTi(PO4)3", "space_group": "R3c", "property": "relaxed structure and formation energy", "method": {"name": "r²SCAN+U (U = 2.4 eV on Ni and 1.4 eV on Ti)", "program": "dft", "known_error": "On oxides and halides with a U in our tests, it missed measured formation enthalpies by 0.03 eV per atom and volumes by 1% on average. Its competing phases and elements may have used any of our builds. Put on one zero, their energies agreed within 0.13 meV per atom in nine of ten, but about one magnetic run in fifty ended in another state."}, "notes": ["A learned potential took the relaxation's first steps, and DFT finished it. No distortion of lower symmetry was looked for, except any that an order of spins or orbitals brings, so the crystal may be unstable against one.", "The hull is built from a list of measured and predicted phases of these elements, in the same method. Most of those were relaxed by a learned potential and then loosely by DFT, which in a few left the potential's cell as it was.", "The energies of the metals with a U, and of O₂, F₂ and Cl₂, each have a shift that is fitted to measured formation enthalpies.", "A label such as O1 counts that element's sites, in the structure's order.", "The formation energy is relative to hcp Mg, Ni's fitted energy, Ti's fitted energy, black P (measured enthalpies usually start from red P or else from white P, which lies higher) and O₂'s fitted energy.", "r²SCAN+U can choose the wrong magnetic order, or give one to a crystal that really has none."], "caution": "Some of these results are doubtful; see the notes after them.", "structure": {"cell": {"a": 8.511, "c": 20.369}, "sites": [["Mg", "6a", 0, 0, -0.0004], ["Ni", "6a", 0, 0, 0.1382], ["Ti", "6a", 0, 0, 0.3536], ["P", "18b", 0.0012, 0.2946, 0.2457], ["O", "18b", 0.002, 0.1999, 0.1833], ["O", "18b", 0.006, 0.1921, 0.3073], ["O", "18b", 0.0216, 0.1844, 0.922], ["O", "18b", 0.1679, 0.4852, 0.2388]], "relaxed_in": "r²SCAN+U (U = 2.4 eV on Ni and 1.4 eV on Ti)", "before_relaxation": {"source": "a calculated one from the Materials Project", "space_group": "R3c", "cell": {"a": 8.621, "c": 20.708}, "sites": [["Mg", "6a", 0, 0, 0], ["Ni", "6a", 0, 0, 0.1396], ["Ti", "6a", 0, 0, 0.3524], ["P", "18b", 0.0014, 0.2952, 0.2457], ["O", "18b", 0.0027, 0.2008, 0.1844], ["O", "18b", 0.0055, 0.1902, 0.3063], ["O", "18b", 0.0205, 0.1842, 0.9216], ["O", "18b", 0.1684, 0.4837, 0.2394]]}}, "values": {"formation_energy_eV_per_atom": -2.5, "energy_above_hull_meV_per_atom": 67, "band_gap_eV": 0.0, "states_at_fermi_level_per_eV_per_atom": 0.09, "unenhanced_sommerfeld_coefficient_mJ_per_K2_per_mol_of_atoms": 0.22, "density_g_per_cm3": 3.24, "volume_Å3_per_atom": 11.83, "magnetic_order": "ferromagnetic", "kind_of_order_is_decided_in_this_method": true, "net_moment_μB_per_formula_unit": 1.0, "dimensions_of_bonding": 3, "is_polar": true, "nearest_neighbours_Å": {"P–O": 1.51, "Ti–O": 1.87, "Ni–O": 1.93, "Mg–O": 2.09}, "neighbours": {"Mg": "6 O (3 at 2.09 and 3 at 2.17 Å)", "Ni": "6 O (3 at 1.93 and 3 at 2.00 Å) [NiO₆ octahedron, angles 80 to 99°]", "Ti": "6 O (3 at 1.87 and 3 at 2.04 Å) [TiO₆ octahedron, angles 78 to 97°]", "P": "4 O (1 at 1.51, 2 at 1.54 and 1 at 1.55 Å)", "O1": "1 P at 1.51 Å and 1 Ni at 1.93 Å (P–O–Ni 151°)", "O2": "1 P at 1.54 Å and 1 Ti at 1.87 Å (P–O–Ti 156°)", "O3": "1 P at 1.55 Å, 1 Ti at 2.04 Å and 1 Mg at 2.17 Å", "O4": "1 P at 1.54 Å, 1 Ni at 2.00 Å and 1 Mg at 2.09 Å"}, "shortest_distances_of_other_pairs_Å": {"Mg–Ni": 2.82, "Mg–Ti": 2.97}, "lowest_mixture_of_other_formulas": [{"formula": "Mg2P2O7", "space_group": "P2_1/c", "share_of_atoms": 0.306, "formation_energy_eV_per_atom": -2.866, "structure_is_from": "the Materials Project"}, {"formula": "TiP2O7", "space_group": "P2_1/c", "share_of_atoms": 0.278, "formation_energy_eV_per_atom": -2.761, "structure_is_by_analogy": true}, {"formula": "NiTi2O2(PO4)2", "space_group": "P2_1/c", "share_of_atoms": 0.208, "formation_energy_eV_per_atom": -2.706, "structure_is_from": "the Materials Project"}, {"formula": "Ni3(PO4)2", "space_group": "P2_1/c", "share_of_atoms": 0.181, "formation_energy_eV_per_atom": -1.996, "structure_is_from": "the Materials Project"}, {"formula": "O2", "share_of_atoms": 0.028}], "energy_above_that_mixture_meV_per_atom": 67}, "notes_on_the_results": {"notes": ["The states at the Fermi level are averaged over about 0.1 eV. Its bands overlap so little that this average may be what gives it most of them, so they and the Sommerfeld coefficient are only rough.", "Through its 6 O, Mg shares faces with 1 Ni and 1 Ti, and corners with 6 P. Through its 6 O, Ni shares a face with 1 Mg, and corners with 6 P. Through its 6 O, Ti shares a face with 1 Mg, and corners with 6 P. Through its 4 O, P shares corners with 2 Mg, 2 Ni and 2 Ti.", "No other structure of this formula was found to lie lower.", "The gap depends on the magnetic order: on the k-points of the final runs in r²SCAN+U, an order with opposed spins at +18.0 meV per Ni has a gap of about 0.3 eV, where the given order has none.", "Occupations of the d shells' natural orbitals, out of 1 for each spin, with U = 2.4 eV on Ni and 1.4 eV on Ti: Ni, majority 1.00 × 3, 0.88 × 2 and minority 1.00 × 3, 0.18 × 2; Ti, 0.27 × 2, 0.17 × 2, 0.15 in both spins.", "The electrons with a U may settle in several states, and this is the lowest that a search found in this cell.", "It has no gap, as the valence and conduction bands overlap, by at least 0.07 eV.", "The crystal comes out as a metal with its U, which suits insulators: a U favours moments, and an order of charges or orbitals that would open a gap can be missed."]}, "run_times": {"relaxation_and_ground_state": ["The learned potential PET-OMat, first guess at the structure, which DFT may not use (36 atoms): 13 s on 4 vCPUs (AMD EPYC).", "r²SCAN+U single point, 9 runs (36 atoms): from 20 s to 43 s (both of those: 16 k-points, spin-polarised, light settings) on 4 vCPUs (AMD EPYC), summing to 5.0 min.", "r²SCAN+U single point, 9 runs (spin-polarised): from 18 s (36 atoms, 4×4×4 k-mesh, light settings) to 2.5 min (72 atoms, 60 k-points) on 16 vCPUs (AMD EPYC), summing to 12 min.", "r²SCAN+U single point, 2 runs (spin-polarised): 9.7 min (72 atoms, 256 k-points) and 10 min (144 atoms, 128 k-points) on 32 vCPUs.", "r²SCAN+U search for the lowest filling of the orbitals, 2 runs (36 atoms, 9 k-points, spin-polarised, light settings): 33 s to 1.7 min each on 4 vCPUs (AMD EPYC).", "r²SCAN+U relaxation, 4 runs (spin-polarised): from 48 s (36 atoms, 98 k-points, 7 steps) to 15 min (144 atoms, 30 k-points, 9 steps) on 16 vCPUs (AMD EPYC), summing to 27 min.", "r²SCAN+U single point with band energies, 4 runs (36 atoms, 8×8×8 k-mesh, spin-polarised): from 1.7 min (bands at 3 k-points) to 2.2 min (bands at 30 k-points) on 16 vCPUs (AMD EPYC), summing to 7.7 min.", "Together these used 24 vCPU-hours."]}}